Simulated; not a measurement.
{"series": "Guests put into the same voids of amorphous Ta₃₉Al₁₄N₄₇, in which only the guest changes", "guest": "V", "host": "amorphous Ta₃₉Al₁₄N₄₇", "what": "One extra V atom, put in turn into each cell's roomiest void and the roomiest that lies 4.5 Å or more from that, and the lowest way that was found out of the place in which it comes to rest. That can be the site of a host atom, which it has pushed away. These are single hops, often uphill or with neighbours moving too, and not a path across the film.", "method": "Plane-wave PAW DFT in our DFT code, in neutral cells at the host's own lattice, with a Gaussian smearing of 0.1 eV and no vibrational terms. r²SCAN relaxed the atoms to about 0.025 eV/Å, and ran climbing-image elastic bands to 0.06, at the one k-point (¼, ¼, ¼) and without the program's default test that a top has only one unstable direction. Its energies are single points with a search for lower electronic states, on a shifted 2×2×2 mesh, with a smooth cutoff centred on 510 eV, and are extrapolated to no smearing. PBEsol and RPBE have the same structures, scaled to the host's volume in that functional, with no relaxation or search of their own, so a very low barrier can come out negative. They start from r²SCAN's state, or for a foreign guest from V to Ni afresh, with a moment on it.", "search": "The learned potential PET-MAD-S 1.6 let the guest fall, up to six times, to any lower state that it found within 2 Å or behind a barrier under 0.3 eV. It then pulled it in up to 16 directions until it rested in a well 2 Å or more away, and relaxed up to six of those paths. r²SCAN ran up to four of the lowest. From r²SCAN's start, another learned potential then made bands to up to 32 points around the guest, and r²SCAN ran up to three of the lowest. Where r²SCAN met a lower start, both searches proposed again from there, for up to six rounds in all. r²SCAN's lowest band from the last start that moves the guest 1.8 Å or more is given, with any that ends in a well preferred.", "definitions": "The solution energy is the cell's with the guest, less the host's and that of an atom of the guest's element. Where the host relaxed to a lower state once the guest was taken out, that state is the reference (host_settled_by_eV). The barrier is the path's top over its start, and the top over the element is the sum of those two. Any settling of the glass along the path counts in its top and end. An element's reference is its crystal, relaxed in each functional: body-centred cubic V. A rate is (kT/h) exp(−barrier/kT), with that prefactor assumed, for a guest that is already at the start. It ignores the hop back, and so is no rate of diffusion. Neighbours lie within 0.45 Å of the sum of the two covalent radii. Charges and volumes are Bader's, and are null where the program warned of unstable basins at or beside the guest, and for Be, whose charges proved erratic. Moments are Hirshfeld's, and in a host that is otherwise no magnet a small one on the cell alone may be an artefact. atoms_near lists those within 3.6 Å of the guest, by their x, y and z from it in Å. band is at the one k-point, and gives each image's distance of the guest from its start in Å, and its energy in eV. Of the other bands, an unfinished one was usually stopped as too high, so its top is no saddle, and one to no well ends under 0.05 eV below its top. band's_warnings are the program's own codes. estimated_change_at_a_relaxed_volume_eV comes from the pressures and the bulk modulus, and isn't included in any value.", "lab_check": "This missed its check. It rests on three loose measurements of Cu's activation energy, with a mark of 25% on average. The last probably includes the energy of solution, and our mean top over the element is 58% under it. We found no value that we could use for amorphous Ta–N, Ta–Si–N, Ti–Si–N, W–N or a carbide. In 32 scored cases in metallic glasses the same barrier was on average 53% off, and too low in all. So these single hops' barriers and rates shouldn't be taken for those of long-range diffusion. No solution energy was checked.", "known_errors": "Sites differ, so in nitrides and carbides a case's mean solution energy has a standard error of about 0.24 eV (34% of its typical size), and its mean barrier one of 0.23 eV (18%). In other hosts those are 0.16 eV (26%) and 0.18 eV (16%). A missed path leaves a barrier too high, and a missed site leaves a solution energy too high and usually its barrier too low. A settling of the glass that no run exposed counts as binding, and leaves a solution energy too low. The later rounds of the search lowered the first round's top by over 0.1 eV in 161 of 791 voids. In 5% of hops the motion across the top is chiefly the host's, so the barrier of the guest's own step may differ. In 15 cases, a search twice as hard from another seed moved 90 solution energies by a mean of 0.24 eV (31% of their mean size): 22 down and 14 up by over 0.1 eV, and at worst by 2.0. It moved 88 barriers by a mean of 0.29 eV (22% of their mean size): 22 down and 24 up by over 0.1 eV, and at worst by 2.5. It moved those 15 cases' mean barriers by a mean of 0.16 eV (12% of their mean size). Going from the one k-point to the mesh moved 1309 barriers of voids and vacancies by a mean of 0.05 eV (5% of their mean size), and a 3×3×3 mesh then moved 16 voids' barriers by a mean of 0.02 eV (1% of their mean size). VASP's r²SCAN, on the same structures, differed from 23 barriers by a mean of 0.005 eV (0.5% of their mean size). The test of a top's order left 13 voids' barriers unchanged, 12 of them in metallic glasses. Three more, in trial cells of nitrides, gave no comparison, as the repeat found a lower start. No larger cell was tried.", "the_host": {"cells": "3 periodic cells with no surface, chosen from four or five for a low energy and no strong Bragg peak, though so small a cell can be partly ordered or demixed. Learned potentials quenched them from the melt (NEP89, under 1 GPa, at about 500 and 600 K/ps; PET-MAD-S 1.6 at about 200 K/ps), with springs to keep hot anions from pairing. The learned PET-MAD-S 1.6 annealed each briefly and kept whichever of 430 or more local disturbances, swaps of unlike atoms among them, lowered it, and r²SCAN relaxed it to about zero stress. Such a glass can still settle further, and a deposited film can be more porous, less pure or crystalline.", "atoms_in_a_cell": {"Al": 16, "N": 52, "Ta": 44}, "in_r²SCAN_without_spin": {"density_g_cm3": 11.05, "one_cell's_rough_bulk_modulus_GPa": 220, "states_at_the_Fermi_level_per_eV_and_atom": 0.23}}, "over_the_voids": {"solution_energy_eV": {"count": 6, "mean": {"r²SCAN": 0.89, "PBEsol": 0.67, "RPBE": 1.09}, "r²SCAN's_range": [0.32, 1.58], "r²SCAN's_standard_error": 0.2, "methods'_agreement_beyond_0.05_eV": {"on_each_member's_sign": {"agree": 6, "disagree": 0}, "on_each_pair's_order": {"agree": 13, "disagree": 0, "too_close_to_tell": 2}}}, "barrier_eV": {"count": 6, "mean": {"r²SCAN": 1.17, "PBEsol": 1.29, "RPBE": 1.11}, "r²SCAN's_range": [0.7, 1.76], "r²SCAN's_standard_error": 0.19, "methods'_agreement_beyond_0.05_eV": {"on_each_member's_sign": {"agree": 6, "disagree": 0}, "on_each_pair's_order": {"agree": 14, "disagree": 1}}}, "top_over_the_element_eV": {"count": 6, "mean": {"r²SCAN": 2.07, "PBEsol": 1.96, "RPBE": 2.2}, "r²SCAN's_range": [1.32, 2.96], "r²SCAN's_standard_error": 0.23, "methods'_agreement_beyond_0.05_eV": {"on_each_member's_sign": {"agree": 6, "disagree": 0}, "on_each_pair's_order": {"agree": 13, "disagree": 0, "too_close_to_tell": 2}}}}, "voids": [{"cell": 1, "solution_energy_eV": {"r²SCAN": 1.58, "PBEsol": 1.15, "RPBE": 1.61}, "barrier_eV": {"r²SCAN": 0.89, "PBEsol": 0.99, "RPBE": 0.89}, "top_over_the_element_eV": {"r²SCAN": 2.47, "PBEsol": 2.13, "RPBE": 2.5}, "end_over_start_eV": {"r²SCAN": 0.68, "PBEsol": 0.91, "RPBE": 0.57}, "log10_of_the_hop's_rate_per_s": {"100 °C": {"r²SCAN": 0.9, "PBEsol": -0.4, "RPBE": 0.8, "spread": 1.3}, "400 °C": {"r²SCAN": 6.5, "PBEsol": 5.8, "RPBE": 6.5, "spread": 0.7}}, "in_r²SCAN": {"start's_distance_from_the_void_Å": 0.4, "at_the_start": {"neighbours": {"Al": {"count": 3, "shortest_Å": 2.63, "mean_Å": 2.7}, "N": {"count": 4, "shortest_Å": 1.98, "mean_Å": 2.08}, "Ta": {"count": 7, "shortest_Å": 2.73, "mean_Å": 3.05}}, "charge_e": null, "moment_μB": 1.4, "cell's_moment_μB": 1.6, "moment's_size_in_each_method_μB": {"r²SCAN": 1.4, "PBEsol": 0.2, "RPBE": 0.8}}, "host_atoms_displaced_over_1_Å_at_the_start": {}, "rise_in_the_cell's_pressure_on_insertion_GPa": 1.11, "estimated_change_at_a_relaxed_volume_eV": {"solution_energy": -0.02, "barrier": 0.0}, "at_the_top": {"neighbours": {"Al": {"count": 1, "shortest_Å": 2.59, "mean_Å": 2.59}, "N": {"count": 4, "shortest_Å": 1.96, "mean_Å": 2.14}, "Ta": {"count": 8, "shortest_Å": 2.61, "mean_Å": 3.1}}, "charge_e": 1.05, "volume_Å³": 11.0, "moment_μB": 1.7, "cell's_moment_μB": 2.3, "moment's_size_in_each_method_μB": {"r²SCAN": 1.7, "PBEsol": 1.2, "RPBE": 1.4}, "atoms_near": "N -0.78 1.47 1.03; N 1.36 -1.41 -0.30; N -0.39 0.67 -1.88; Al -1.66 1.75 -0.93; N -1.34 -2.09 -0.75; Ta -0.04 -2.47 0.84; Ta 0.29 -1.41 -2.22; Ta 0.52 0.50 2.74; Ta -2.55 0.67 1.54; N 0.72 -1.56 2.63; Al 2.89 -0.86 -1.20; Ta 1.21 1.61 -2.61; N 2.81 1.04 -1.40; Al 2.89 1.64 0.35; N 1.86 2.01 1.93; Ta 2.61 -1.46 1.53; Ta 0.39 3.17 1.20; Ta -2.86 -1.97 0.77; N 1.05 3.35 -0.70"}, "moving_most_across_the_top": "the guest", "at_the_end": {"neighbours": {"Al": {"count": 1, "shortest_Å": 2.38, "mean_Å": 2.38}, "N": {"count": 4, "shortest_Å": 2.03, "mean_Å": 2.08}, "Ta": {"count": 7, "shortest_Å": 2.59, "mean_Å": 2.79}}, "charge_e": 0.8, "volume_Å³": 10.2, "moment_μB": 0.0}, "jump_Å": 2.63, "neighbours_left_behind": 8, "other_atoms_that_moved_over_1_Å": [], "band": [[0.0, 0.0], [0.4, 0.44], [0.9, 0.99], [1.3, 0.64], [1.8, 0.21], [1.9, 0.38], [2.1, 0.73], [2.3, 0.9], [2.6, 0.77], [2.6, 0.73]], "band's_warnings": ["neb_end_point"], "other_bands'_tops_eV": ["1.07", "1.07", "1.08", "1.14", "1.41 (unfinished)"], "moved_with_spin": true, "rise_in_the_cell's_pressure_from_start_to_top_GPa": 0.0}}, {"cell": 1, "solution_energy_eV": {"r²SCAN": 1.19, "PBEsol": 0.96, "RPBE": 1.34}, "barrier_eV": {"r²SCAN": 1.76, "PBEsol": 2.05, "RPBE": 1.82}, "top_over_the_element_eV": {"r²SCAN": 2.96, "PBEsol": 3.01, "RPBE": 3.15}, "end_over_start_eV": {"r²SCAN": 0.87, "PBEsol": 1.05, "RPBE": 0.8}, "log10_of_the_hop's_rate_per_s": {"100 °C": {"r²SCAN": -10.9, "PBEsol": -14.7, "RPBE": -11.7, "spread": 3.8}, "400 °C": {"r²SCAN": -0.1, "PBEsol": -2.2, "RPBE": -0.5, "spread": 2.1}}, "in_r²SCAN": {"start's_distance_from_the_void_Å": 0.4, "at_the_start": {"neighbours": {"Al": {"count": 3, "shortest_Å": 2.52, "mean_Å": 2.66}, "N": {"count": 4, "shortest_Å": 1.92, "mean_Å": 2.08}, "Ta": {"count": 4, "shortest_Å": 2.54, "mean_Å": 2.79}}, "charge_e": null, "moment_μB": 1.2, "cell's_moment_μB": 1.3, "moment's_size_in_each_method_μB": {"r²SCAN": 1.2, "PBEsol": 0.0, "RPBE": 0.6}, "atoms_near": "N -0.51 0.19 1.84; N -0.77 -1.87 -0.39; N 1.92 -0.96 0.09; N 0.61 1.36 -1.62; Al -0.92 2.22 -0.76; Ta 2.20 1.28 -0.06; Al 1.04 -2.43 -0.66; Al -1.94 -1.01 -1.67; N -2.22 0.89 -1.36; Ta 1.44 -0.55 2.28; Ta -1.45 -1.63 1.90; Ta -0.10 2.27 1.90; Al -0.26 0.69 -3.17; Al -3.13 1.11 0.34; N -2.02 2.49 0.95; N -3.10 -0.53 1.17; N 0.48 -2.62 2.19; N 2.95 0.74 1.82; N 1.52 3.13 0.83"}, "host_atoms_displaced_over_1_Å_at_the_start": {}, "rise_in_the_cell's_pressure_on_insertion_GPa": 1.36, "estimated_change_at_a_relaxed_volume_eV": {"solution_energy": -0.03, "barrier": 0.0}, "at_the_top": {"neighbours": {"Al": {"count": 5, "shortest_Å": 2.53, "mean_Å": 2.7}, "N": {"count": 5, "shortest_Å": 2.09, "mean_Å": 2.34}, "Ta": {"count": 3, "shortest_Å": 2.52, "mean_Å": 3.21}}, "charge_e": 1.12, "volume_Å³": 10.9, "moment_μB": 2.2, "cell's_moment_μB": 2.6, "moment's_size_in_each_method_μB": {"r²SCAN": 2.2, "PBEsol": 1.8, "RPBE": 2.0}, "atoms_near": "N 0.04 1.90 -0.88; N 1.48 -0.85 1.29; N -1.24 -1.65 0.79; Ta 1.70 1.43 1.19; Al 0.54 -2.38 0.68; N 1.05 -0.05 -2.37; Al -2.45 -0.76 -0.43; N -1.55 -0.71 -2.05; Al -1.38 2.30 0.35; Al -0.69 0.95 -2.44; Al 1.74 1.66 -1.74; N -2.79 1.11 -0.19; N 0.72 -2.66 -1.25; Al -0.08 -1.67 -2.74; N -0.97 0.39 3.08; Ta 2.56 -1.39 -1.95; Al 3.36 -0.83 0.88"}, "moving_most_across_the_top": "the guest", "at_the_end": {"neighbours": {"Al": {"count": 5, "shortest_Å": 2.65, "mean_Å": 2.76}, "N": {"count": 4, "shortest_Å": 2.1, "mean_Å": 2.3}, "Ta": {"count": 3, "shortest_Å": 2.45, "mean_Å": 2.68}}, "charge_e": 0.82, "volume_Å³": 11.2, "moment_μB": 1.5, "cell's_moment_μB": 1.7, "moment's_size_in_each_method_μB": {"r²SCAN": 1.5, "PBEsol": 0.5, "RPBE": 1.0}}, "jump_Å": 2.9, "neighbours_left_behind": 7, "other_atoms_that_moved_over_1_Å": ["Al 1.1", "Ta 1.0"], "band": [[0.0, 0.0], [0.5, 0.97], [1.3, 1.86], [1.9, 1.11], [2.1, 0.58], [2.1, 0.78], [2.4, 1.36], [2.7, 1.03], [2.9, 0.94], [2.9, 1.05], [2.9, 0.98]], "band's_warnings": ["neb_end_point"], "other_bands'_tops_eV": ["1.86", "2.39 (unfinished)", "2.40 (unfinished)", "2.42 (unfinished)", "2.61 (unfinished)"], "moved_with_spin": true, "rise_in_the_cell's_pressure_from_start_to_top_GPa": 0.07}}, {"cell": 2, "solution_energy_eV": {"r²SCAN": 0.48, "PBEsol": 0.19, "RPBE": 0.61}, "barrier_eV": {"r²SCAN": 1.37, "PBEsol": 1.53, "RPBE": 1.34}, "top_over_the_element_eV": {"r²SCAN": 1.85, "PBEsol": 1.72, "RPBE": 1.95}, "end_over_start_eV": {"r²SCAN": 0.57, "PBEsol": 0.48, "RPBE": 0.35}, "log10_of_the_hop's_rate_per_s": {"100 °C": {"r²SCAN": -5.6, "PBEsol": -7.7, "RPBE": -5.2, "spread": 2.5}, "400 °C": {"r²SCAN": 2.9, "PBEsol": 1.7, "RPBE": 3.1, "spread": 1.4}}, "in_r²SCAN": {"start's_distance_from_the_void_Å": 0.8, "at_the_start": {"neighbours": {"Al": {"count": 1, "shortest_Å": 3.09, "mean_Å": 3.09}, "N": {"count": 4, "shortest_Å": 1.95, "mean_Å": 2.2}, "Ta": {"count": 8, "shortest_Å": 2.47, "mean_Å": 3.11}}, "charge_e": 1.1, "volume_Å³": 11.1, "moment_μB": 0.8, "cell's_moment_μB": 0.6, "moment's_size_in_each_method_μB": {"r²SCAN": 0.8, "PBEsol": 0.0, "RPBE": 0.4}}, "host_atoms_displaced_over_1_Å_at_the_start": {}, "rise_in_the_cell's_pressure_on_insertion_GPa": 0.58, "estimated_change_at_a_relaxed_volume_eV": {"solution_energy": 0.0, "barrier": -0.01}, "at_the_top": {"neighbours": {"Al": {"count": 1, "shortest_Å": 3.12, "mean_Å": 3.12}, "N": {"count": 2, "shortest_Å": 1.91, "mean_Å": 2.09}, "Ta": {"count": 9, "shortest_Å": 2.67, "mean_Å": 3.29}}, "charge_e": 0.95, "volume_Å³": 13.7, "moment_μB": 1.9, "cell's_moment_μB": 1.9, "moment's_size_in_each_method_μB": {"r²SCAN": 1.9, "PBEsol": 1.4, "RPBE": 1.6}, "atoms_near": "N -1.18 -1.36 -0.63; N 1.47 0.39 1.70; Ta 1.70 -1.75 1.09; Ta 2.43 1.32 -0.08; Ta 0.37 1.72 -2.18; N 0.00 -2.24 2.02; N -0.53 3.00 -0.54; Al 0.44 -1.01 -2.92; Ta -2.27 -0.43 -2.12; N -3.19 0.13 -0.33; N -1.44 -0.02 2.88; N 1.10 -3.05 -0.37; N 3.47 -0.64 0.13; Al -2.27 2.47 -1.13"}, "moving_most_across_the_top": "N, 5.1 Å from the guest", "at_the_end": {"neighbours": {"Al": {"count": 1, "shortest_Å": 2.4, "mean_Å": 2.4}, "N": {"count": 2, "shortest_Å": 1.85, "mean_Å": 2.0}, "Ta": {"count": 7, "shortest_Å": 2.73, "mean_Å": 2.91}}, "charge_e": null, "moment_μB": 1.0, "cell's_moment_μB": 1.2, "moment's_size_in_each_method_μB": {"r²SCAN": 1.0, "PBEsol": 0.0, "RPBE": 0.5}}, "jump_Å": 2.3, "neighbours_left_behind": 8, "other_atoms_that_moved_over_1_Å": ["Ta 1.5"], "band": [[0.0, 0.0], [0.2, 0.02], [0.7, 0.04], [0.8, 0.37], [1.0, 1.06], [1.1, 1.36], [1.3, 1.11], [1.9, 1.03], [2.3, 0.63]], "other_bands'_tops_eV": ["1.36", "4.29 (unfinished)", "4.94 (unfinished)"], "moved_with_spin": true, "rise_in_the_cell's_pressure_from_start_to_top_GPa": 0.57}}, {"cell": 2, "solution_energy_eV": {"r²SCAN": 1.16, "PBEsol": 0.97, "RPBE": 1.52}, "barrier_eV": {"PBEsol": 0.69, "RPBE": 0.41}, "top_over_the_element_eV": {"PBEsol": 1.66, "RPBE": 1.93}, "end_over_start_eV": {"PBEsol": -1.42, "RPBE": -1.52}, "log10_of_the_hop's_rate_per_s": {"100 °C": {"r²SCAN": 3.1, "PBEsol": 3.6, "RPBE": 7.3, "spread": 4.2}, "400 °C": {"r²SCAN": 7.7, "PBEsol": 8.0, "RPBE": 10.1, "spread": 2.4}}, "in_r²SCAN": {"start's_distance_from_the_void_Å": 0.7, "at_the_start": {"neighbours": {"Al": {"count": 2, "shortest_Å": 2.74, "mean_Å": 2.8}, "N": {"count": 5, "shortest_Å": 1.96, "mean_Å": 2.14}, "Ta": {"count": 4, "shortest_Å": 2.59, "mean_Å": 2.81}}, "charge_e": 1.35, "volume_Å³": 9.5, "moment_μB": 1.6, "cell's_moment_μB": 1.6, "moment's_size_in_each_method_μB": {"r²SCAN": 1.6, "PBEsol": 0.8, "RPBE": 1.2}, "atoms_near": "N 0.92 1.66 0.49; N -0.42 1.13 -1.76; N -0.55 -1.06 1.77; N 2.17 -0.49 -0.13; N -1.96 0.93 0.57; Ta -0.33 1.17 2.29; Ta 1.73 1.08 -1.62; Al -2.23 0.71 -1.43; Ta -2.47 -1.10 0.93; Al 1.68 -2.32 0.16; N -0.08 -2.90 -0.27; N -2.48 -1.10 -1.13; Ta 2.77 0.99 1.26; Al -1.24 -2.42 -1.79; N 1.63 0.46 2.89"}, "host_atoms_displaced_over_1_Å_at_the_start": {}, "rise_in_the_cell's_pressure_on_insertion_GPa": 0.1, "estimated_change_at_a_relaxed_volume_eV": {"solution_energy": 0.0, "barrier": -0.01}, "at_the_top": {"neighbours": {"Al": {"count": 1, "shortest_Å": 2.64, "mean_Å": 2.64}, "N": {"count": 4, "shortest_Å": 1.94, "mean_Å": 2.0}, "Ta": {"count": 8, "shortest_Å": 2.56, "mean_Å": 3.14}}, "charge_e": 1.43, "volume_Å³": 9.3, "moment_μB": 1.1, "cell's_moment_μB": 1.1, "moment's_size_in_each_method_μB": {"r²SCAN": 1.1, "PBEsol": 0.6, "RPBE": 0.9}, "atoms_near": "N 1.71 0.86 0.26; N -1.94 0.07 0.08; N 0.22 0.09 -2.00; N 0.03 -1.70 1.26; Ta 0.55 0.38 2.47; Al -1.72 -0.20 -1.99; N -0.78 1.90 1.76; Ta -1.87 -1.94 0.50; Ta -2.02 2.14 -0.02; Ta 2.33 0.14 -1.87; N -1.77 -2.01 -1.55; N 0.20 3.16 -0.61; Ta -2.35 0.52 2.15; N 3.15 -1.27 -0.43; Ta 0.03 2.42 -2.49; Ta 2.23 2.76 -0.36; N 2.47 -0.40 2.58"}, "moving_most_across_the_top": "the guest", "at_the_end": {"neighbours": {"Al": {"count": 1, "shortest_Å": 2.75, "mean_Å": 2.75}, "N": {"count": 5, "shortest_Å": 1.85, "mean_Å": 2.02}, "Ta": {"count": 8, "shortest_Å": 2.71, "mean_Å": 3.02}}, "charge_e": 1.48, "volume_Å³": 8.3, "moment_μB": 0.0}, "jump_Å": 2.21, "neighbours_left_behind": 4, "other_atoms_that_moved_over_1_Å": [], "band": [[0.0, 0.0], [0.3, 0.29], [0.8, 0.65], [1.1], [1.7, 0.47], [2.0, -0.39], [2.2, -0.91], [2.2, -1.19]], "other_bands'_tops_eV": ["0.85", "1.34", "1.34 (unfinished)", "1.37 (unfinished)", "1.72 (unfinished)"], "moved_with_spin": true, "rise_in_the_cell's_pressure_from_start_to_top_GPa": 1.17}}, {"cell": 3, "solution_energy_eV": {"r²SCAN": 0.32, "PBEsol": 0.18, "RPBE": 0.54}, "barrier_eV": {"r²SCAN": 1.59, "PBEsol": 1.88, "RPBE": 1.6}, "top_over_the_element_eV": {"r²SCAN": 1.91, "PBEsol": 2.07, "RPBE": 2.14}, "end_over_start_eV": {"r²SCAN": 1.38, "PBEsol": 1.7, "RPBE": 1.37}, "log10_of_the_hop's_rate_per_s": {"100 °C": {"r²SCAN": -8.6, "PBEsol": -12.5, "RPBE": -8.8, "spread": 3.9}, "400 °C": {"r²SCAN": 1.2, "PBEsol": -0.9, "RPBE": 1.1, "spread": 2.1}}, "in_r²SCAN": {"start's_distance_from_the_void_Å": 0.4, "at_the_start": {"neighbours": {"Al": {"count": 1, "shortest_Å": 2.83, "mean_Å": 2.83}, "N": {"count": 4, "shortest_Å": 1.96, "mean_Å": 2.06}, "Ta": {"count": 9, "shortest_Å": 2.63, "mean_Å": 3.07}}, "charge_e": 1.21, "volume_Å³": 10.2, "moment_μB": 1.1, "cell's_moment_μB": 1.1, "moment's_size_in_each_method_μB": {"r²SCAN": 1.1, "PBEsol": 0.4, "RPBE": 0.7}}, "host_atoms_displaced_over_1_Å_at_the_start": {}, "rise_in_the_cell's_pressure_on_insertion_GPa": 0.88, "estimated_change_at_a_relaxed_volume_eV": {"solution_energy": -0.01, "barrier": -0.01}, "at_the_top": {"neighbours": {"Al": {"count": 1, "shortest_Å": 2.54, "mean_Å": 2.54}, "N": {"count": 4, "shortest_Å": 2.06, "mean_Å": 2.3}, "Ta": {"count": 8, "shortest_Å": 2.6, "mean_Å": 3.06}}, "charge_e": 0.97, "volume_Å³": 11.6, "moment_μB": 1.7, "cell's_moment_μB": 1.9, "moment's_size_in_each_method_μB": {"r²SCAN": 1.7, "PBEsol": 0.8, "RPBE": 1.3}, "atoms_near": "N -0.57 -0.15 1.98; N -1.57 -0.24 -1.52; N -0.27 2.11 -0.95; Al -1.14 -1.77 1.41; Ta 0.15 0.64 -2.51; N -0.41 -2.56 -0.08; Ta 2.69 -0.03 -0.15; Ta 1.52 2.38 0.02; Ta 0.99 1.05 2.71; Ta -0.73 -2.14 -2.09; Ta 1.68 -2.72 -0.26; N 0.25 2.84 1.76; Ta -2.21 2.08 -1.59; Ta -3.24 -1.12 -0.83; N -2.91 -1.75 1.04"}, "moving_most_across_the_top": "the guest", "at_the_end": {"neighbours": {"Al": {"count": 1, "shortest_Å": 2.41, "mean_Å": 2.41}, "N": {"count": 3, "shortest_Å": 2.06, "mean_Å": 2.15}, "Ta": {"count": 8, "shortest_Å": 2.58, "mean_Å": 3.04}}, "charge_e": 0.9, "volume_Å³": 11.4, "moment_μB": 1.5, "cell's_moment_μB": 1.6, "moment's_size_in_each_method_μB": {"r²SCAN": 1.5, "PBEsol": 0.9, "RPBE": 1.2}}, "jump_Å": 2.42, "neighbours_left_behind": 8, "other_atoms_that_moved_over_1_Å": ["Al 1.1"], "band": [[0.0, 0.0], [0.0, 0.32], [0.1, 0.65], [0.1, 0.79], [0.2, 0.83], [0.7, 1.07], [0.9, 1.11], [1.5, 1.41], [2.0, 1.65], [2.4, 1.44]], "other_bands'_tops_eV": ["1.65", "2.36 (unfinished)", "2.55 (unfinished)"], "proposed_paths_that_gave_no_band": 1, "moved_with_spin": true, "rise_in_the_cell's_pressure_from_start_to_top_GPa": 0.2}}, {"cell": 3, "solution_energy_eV": {"r²SCAN": 0.62, "PBEsol": 0.56, "RPBE": 0.93}, "barrier_eV": {"r²SCAN": 0.7, "PBEsol": 0.59, "RPBE": 0.59}, "top_over_the_element_eV": {"r²SCAN": 1.32, "PBEsol": 1.14, "RPBE": 1.52}, "end_over_start_eV": {"r²SCAN": 0.21, "PBEsol": 0.43, "RPBE": 0.34}, "log10_of_the_hop's_rate_per_s": {"100 °C": {"r²SCAN": 3.4, "PBEsol": 5.0, "RPBE": 5.0, "spread": 1.6}, "400 °C": {"r²SCAN": 7.9, "PBEsol": 8.8, "RPBE": 8.7, "spread": 0.9}}, "in_r²SCAN": {"start's_distance_from_the_void_Å": 0.2, "at_the_start": {"neighbours": {"Al": {"count": 2, "shortest_Å": 2.76, "mean_Å": 2.77}, "N": {"count": 4, "shortest_Å": 2.05, "mean_Å": 2.19}, "Ta": {"count": 7, "shortest_Å": 2.76, "mean_Å": 2.99}}, "charge_e": 0.94, "volume_Å³": 11.7, "moment_μB": 1.9, "cell's_moment_μB": 2.5, "moment's_size_in_each_method_μB": {"r²SCAN": 1.9, "PBEsol": 1.1, "RPBE": 1.5}, "atoms_near": "N -0.09 0.36 -2.01; N 0.57 -0.23 2.10; N 2.12 -0.77 -0.12; N -1.35 1.81 0.00; Ta 2.24 0.89 1.35; Al -1.86 1.08 -1.74; Al -1.48 -2.27 -0.61; Ta 2.07 0.38 -1.82; Ta 1.51 -2.01 1.41; Ta 0.28 2.68 -1.31; Ta -1.40 -0.97 2.50; Ta -0.24 2.58 1.73; N -0.52 -2.69 1.80; Al -2.75 1.42 1.34; Ta -0.06 -1.68 -2.93; N -3.07 -0.40 1.45; N -1.54 1.35 2.81; N -3.12 -0.29 -1.68"}, "host_atoms_displaced_over_1_Å_at_the_start": {}, "rise_in_the_cell's_pressure_on_insertion_GPa": 0.63, "estimated_change_at_a_relaxed_volume_eV": {"solution_energy": -0.01, "barrier": 0.0}, "at_the_top": {"neighbours": {"Al": {"count": 3, "shortest_Å": 2.54, "mean_Å": 2.84}, "N": {"count": 4, "shortest_Å": 2.09, "mean_Å": 2.29}, "Ta": {"count": 6, "shortest_Å": 2.54, "mean_Å": 2.98}}, "charge_e": null, "moment_μB": 1.8, "cell's_moment_μB": 2.1, "moment's_size_in_each_method_μB": {"r²SCAN": 1.8, "PBEsol": 0.9, "RPBE": 1.4}, "atoms_near": "N -0.09 1.36 -1.58; N 2.16 0.30 0.14; N -0.58 -1.45 1.73; Al -1.58 -1.76 -0.92; Ta 1.58 -0.92 1.76; N 0.47 0.87 2.35; Ta -0.13 -0.55 -2.80; Ta 1.99 1.45 -1.53; Al 0.50 -2.85 -0.06; Al -1.90 2.00 -1.40; Ta -1.48 0.10 2.78; Ta 2.63 -1.49 -0.91; Ta 2.09 1.95 1.58; N -1.51 2.95 0.25; N -3.11 0.60 1.59"}, "moving_most_across_the_top": "Al, 2.5 Å from the guest", "at_the_end": {"neighbours": {"Al": {"count": 2, "shortest_Å": 2.55, "mean_Å": 2.63}, "N": {"count": 4, "shortest_Å": 2.13, "mean_Å": 2.28}, "Ta": {"count": 6, "shortest_Å": 2.86, "mean_Å": 3.14}}, "charge_e": null, "moment_μB": 2.1, "cell's_moment_μB": 2.4, "moment's_size_in_each_method_μB": {"r²SCAN": 2.2, "PBEsol": 1.7, "RPBE": 1.9}}, "jump_Å": 1.91, "neighbours_left_behind": 7, "other_atoms_that_moved_over_1_Å": ["Al 1.7"], "band": [[0.0, 0.0], [0.5, 0.36], [0.9, 0.63], [1.0, 0.64], [1.1, 0.7], [1.3, 0.52], [1.4, 0.53], [1.5, 0.5], [1.8, 0.28], [1.9, 0.12]], "other_bands'_tops_eV": ["0.99", "1.18 (unfinished)", "2.77 (unfinished)", "3.30 (unfinished)", "1.63 (unfinished)"], "moved_with_spin": true, "rise_in_the_cell's_pressure_from_start_to_top_GPa": -0.12}}], "run_times": ["a search for paths on the learned potential PET-MAD-S 1.6 (113 atoms): 3,369 s on 16 vCPUs (AMD EPYC).", "r²SCAN relaxations and elastic bands in our DFT code, for a guest in a void, 17 runs (113 atoms): 114 to 662 s each on one H100.", "searches for saddles and their ends with a learned potential, and not DFT, 8 runs (113 atoms): 83 to 148 s each on one shared H100.", "a search for paths on the learned potential PET-MAD-S 1.6, 3 runs (113 atoms): 1,826 to 2,400 s each on 4 vCPUs (AMD EPYC).", "searches for lower electronic states, and single points in r²SCAN, PBEsol and RPBE, in our DFT code, 6 runs (113 atoms): 84 to 95 s each on one H100.", "r²SCAN relaxation of an element's crystal in our DFT code (1 atoms): 10 s on 8 vCPUs (AMD EPYC).", "PBEsol relaxation of an element's crystal in our DFT code (1 atoms): 8 s on 8 vCPUs (AMD EPYC).", "RPBE relaxation of an element's crystal in our DFT code (1 atoms): 8 s on 8 vCPUs (AMD EPYC).", "searches for lower electronic states, and single points in r²SCAN, PBEsol and RPBE, in our DFT code, 3 runs (112 atoms): 40 to 44 s each on one H200."]}